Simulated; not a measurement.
{"formula": "Sb(SeO3)F", "space_group": "P2_1/m", "property": "Bader charges", "method": {"name": "r²SCAN+rVV10, with Bader's analysis of the density", "program": "our DFT code", "known_error": "In our tests on over 100 crystals, our DFT code's and VASP's mean charges of an element differed by 0.01 e in the median, and by about 0.3 e at most, in perchlorates, where our DFT code's match a calculation with all the electrons."}, "notes": ["A Bader charge is not an oxidation state: in a salt it's usually smaller, and in an alloy it also counts how the atoms share the space.", "Our own script averages the atoms' charges, and gives any maximum of the density on a bond between two like atoms of a non-metal or metalloid to those atoms.", "The values leave out spin–orbit coupling.", "The remaining notes are on the crystal's structure and ground state.", "The gap in r²SCAN+rVV10 is typically 20 to 30% too narrow, by our tests."], "structure": {"cell": {"a": 4.439, "b": 6.844, "c": 6.535, "beta": 100.81}, "sites": [["Sb", "2e", 0.152, 0.25, 0.3465], ["Se", "2e", 0.8163, 0.25, 0.8412], ["O", "2e", 0.1451, 0.25, 0.0339], ["O", "4f", 0.0944, 0.5665, 0.3112], ["F", "2e", 0.7015, 0.25, 0.2707]], "relaxed_in": "r²SCAN+rVV10", "starting_structure": "a calculated one, made by putting other elements into a structure from the Materials Project or the Crystallography Open Database and relaxing it with the learned potential PET-OMat"}, "values": {"mean_charges_e": {"Sb": 2.16, "Se": 2.11, "O": -1.17, "F": -0.77}, "mean_basin_volumes_Å3": {"Sb": 18.4, "Se": 17.4, "O": 15.4, "F": 15.0}}, "ground_state": {"method": "r²SCAN+rVV10", "program": "our DFT code", "energy_above_hull_meV_per_atom": 45, "magnetic_order": "none"}, "run_times": {"this_property": ["Our DFT code, r²SCAN+rVV10 single point with Bader charges (12 atoms, 216 k-points): 9 s on 16 vCPUs (AMD EPYC)."]}}